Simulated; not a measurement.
{"material": "amorphous Zr₀.₆Ti₀.₄O₂ on monolayer MoS₂", "family": "amorphous insulators on monolayer channels", "design": {"channel": "MoS2", "host": "Zr", "guest": "Ti", "share": 0.4, "nitrogen": 0}, "what": "one periodic stack of amorphous Zr₀.₆Ti₀.₄O₂ and monolayer MoS₂, with two interfaces", "formula": "Mo12Ti15Zr22H8O78S24", "method": "A stack is periodic, with one perfect trigonal prismatic sheet of 12 formula units between the two faces of a film of the insulator. The film was melted and quenched alone by the learned potential PET-MAD, with every mass set to 25 u, and four hydrogens on each face, which extra anions balance (two H₂O in an oxide). Restraints kept it within 21 Å, the anions apart, and each hydrogen on an anion near its face. That potential, with D3's dispersion, laid the sheet on the film and set the stack's height. Then r²SCAN+rVV10 relaxed its atoms for up to about eight steps at Γ, and r²SCAN at one other k-point lined up the sheet and the film's middle by the potentials at their atoms. The insulator's edges are medians over 6 cells of the glass alone, which PET-MAD quenched and r²SCAN relaxed. They are from PBE0 with 1/ε∞ of exact exchange, in one snapshot of PET-MAD's zero-point and 300 K vibrations. The sheet is cut from the 2H crystal, as r²SCAN+rVV10 relaxes that. Its edges are the free sheet's in HSE06, each moved as spin–orbit coupling moves r²SCAN's. The code is our DFT code, but for the crystal, the spin–orbit shifts and the glass's ε∞, which are VASP's.", "check_against_measurements": {"summary": "This method failed its check, against 20 barriers for holes by photoemission on MoS₂ and WS₂ of one or more layers. A change of insulator was 1.31 eV off (root mean square), where 0.5 was allowed and predicting no change gives 1.28. The values were 1.0 eV off, and the worst, one each of TiO₂ and ZnO, 2.5 eV. Three changes of channel on silica were 0.95 eV off, against 0.57. Six conduction edges by internal photoemission were from 0.4 eV too low to 1.4 eV too high. These figures are from before hydrogen was tethered to the anions in the melt. The channel's gap, which the barrier for electrons subtracts, is unchecked, as are the density, the permittivity and the bonds.", "properties": {}}, "caveats": ["The barriers rest on the dipoles of the film's faces, which the potential and the assumed amount of hydrogen set, and the standard errors leave that out. The potential feels no long-range field, and nothing keeps a film unpolarised. So a stack's barriers are for the film's middle, between faces whose own can differ by 2 eV. An insulator that is grown on a sheet may meet it quite differently, and its screening of the sheet's gap isn't included.", "A stack has a gap if r²SCAN gives it over 0.3 eV at its one k-point. The others are averaged in, and the mean is unsound if they are the majority.", "By our own rule, a cell is partly crystallised if its cations' strongest Bragg peak is over half a perfect crystal's. Glassy ones have 0.15 to 0.4 of it, and some lie between.", "The hybrid's gaps of these glasses can miss those of real films by about 2 eV either way. Silica's is 9.9 eV against a measured 8.9 (Afanas'ev and Stesmans, 2000).", "The quick quench leaves defects in some films, such as molecules of water, or silicon with under four anions."], "against_photoemission": "This very pair wasn't compared. In the check's ZrO₂ on monolayer MoS₂, the barrier for holes is 1.51 eV below one group's measured value. In the check's ZrO₂ on multilayer MoS₂, the barrier for holes is 0.23 eV above one group's measured value. Those two groups' measurements conflict by about 1.7 eV, once the calculated change with thickness is allowed for. This design may miss by another amount.", "this_stack": {"electron_barrier_ev": 1.262, "hole_barrier_ev": 1.646, "r2scan_gap_at_one_k_point_ev": 2.088}, "mean_of_all_stacks": {"electron_barrier_ev": 1.187, "hole_barrier_ev": 1.716, "percent_with_a_gap": 100.0}, "partly_crystallised": false, "strongest_bragg_peak_of_the_cations": 0.356, "closest_pair_across_without_hydrogen": {"atoms": "S–O", "angstrom": 2.82}, "hydrogens_on_no_anion": 0, "oxygens_with_two_or_more_hydrogens": 0, "quench_ps": 13.8, "structure_from_learned_potential": {"lattice_angstrom": [[11.0, 0.0, 0.0], [-5.5, 9.526, 0.0], [0.0, 0.0, 22.329]], "sites_fractional": [["Mo", 0.1698, 0.6672, 0.0597], ["S", 0.8351, 0.3343, 0.992], ["S", 0.8379, 0.3348, 0.1301], ["Mo", 0.3369, 0.9995, 0.0602], ["S", 0.0013, 0.6661, 0.9908], ["S", 0.0045, 0.6685, 0.1305], ["Mo", 0.1713, 0.1692, 0.0585], ["S", 0.8359, 0.8326, 0.9898], ["S", 0.8358, 0.8344, 0.1296], ["Mo", 0.3366, 0.5008, 0.0594], ["S", 0.0038, 0.1684, 0.9893], ["S", 0.0055, 0.1681, 0.1278], ["Mo", 0.5026, 0.8331, 0.059], ["S", 0.1698, 0.5009, 0.9897], ["S", 0.1702, 0.5011, 0.1295], ["Mo", 0.5036, 0.3347, 0.0607], ["S", 0.1676, 0.9976, 0.9914], ["S", 0.1681, 0.0021, 0.1276], ["Mo", 0.67, 0.6672, 0.0598], ["S", 0.339, 0.3358, 0.9898], ["S", 0.3357, 0.3347, 0.1294], ["Mo", 0.8364, 0.9997, 0.0591], ["S", 0.5035, 0.6668, 0.9898], ["S", 0.5031, 0.6679, 0.1284], ["Mo", 0.6698, 0.1668, 0.0614], ["S", 0.3361, 0.8339, 0.9895], ["S", 0.3373, 0.8329, 0.129], ["Mo", 0.8365, 0.5018, 0.0611], ["S", 0.5052, 0.168, 0.9921], ["S", 0.5022, 0.1668, 0.1311], ["Mo", 0.0004, 0.8315, 0.0602], ["S", 0.6698, 0.5, 0.9909], ["S", 0.6698, 0.5019, 0.1304], ["Mo", 0.0042, 0.3351, 0.0597], ["S", 0.6694, 0.0016, 0.9901], ["S", 0.6692, 0.9987, 0.1292], ["O", 0.9873, 0.5873, 0.3269], ["O", 0.7566, 0.1693, 0.4693], ["O", 0.7744, 0.5709, 0.8452], ["O", 0.276, 0.9447, 0.2444], ["O", 0.0226, 0.0368, 0.4042], ["Ti", 0.6223, 0.1126, 0.5359], ["Ti", 0.8477, 0.0508, 0.6935], ["O", 0.8876, 0.3822, 0.8505], ["Zr", 0.3961, 0.9316, 0.4301], ["Ti", 0.8251, 0.333, 0.6521], ["O", 0.7396, 0.869, 0.7043], ["O", 0.6753, 0.4749, 0.3081], ["Zr", 0.809, 0.4134, 0.3409], ["O", 0.5178, 0.593, 0.6557], ["Zr", 0.3602, 0.755, 0.5757], ["O", 0.0086, 0.3288, 0.4958], ["O", 0.5245, 0.8578, 0.4073], ["Zr", 0.4769, 0.2426, 0.6333], ["O", 0.4487, 0.117, 0.7109], ["O", 0.7181, 0.1418, 0.7012], ["O", 0.5611, 0.9242, 0.5321], ["O", 0.0127, 0.5323, 0.4556], ["O", 0.1681, 0.2709, 0.5824], ["O", 0.6296, 0.325, 0.7816], ["Zr", 0.3746, 0.4643, 0.5893], ["O", 0.4441, 0.3942, 0.8132], ["Zr", 0.4141, 0.1579, 0.8078], ["O", 0.3151, 0.4811, 0.4967], ["O", 0.5405, 0.8454, 0.6366], ["Zr", 0.1363, 0.8037, 0.3196], ["O", 0.4553, 0.6011, 0.2699], ["Zr", 0.8525, 0.8459, 0.3747], ["O", 0.4311, 0.3846, 0.4054], ["Zr", 0.8411, 0.6207, 0.6426], ["O", 0.1205, 0.6522, 0.7394], ["O", 0.3259, 0.8734, 0.6434], ["O", 0.0207, 0.0767, 0.6892], ["O", 0.3513, 0.5918, 0.3842], ["Ti", 0.7651, 0.6786, 0.5091], ["O", 0.0202, 0.7999, 0.6563], ["O", 0.0856, 0.9109, 0.536], ["O", 0.9074, 0.3979, 0.7404], ["Zr", 0.5152, 0.4893, 0.3294], ["O", 0.5665, 0.6374, 0.7751], ["O", 0.9608, 0.5173, 0.6406], ["Ti", 0.6807, 0.8534, 0.5758], ["O", 0.9535, 0.8141, 0.3129], ["O", 0.759, 0.7342, 0.5917], ["O", 0.2358, 0.1374, 0.7673], ["O", 0.5583, 0.113, 0.6121], ["O", 0.34, 0.625, 0.7308], ["Ti", 0.8358, 0.3652, 0.4878], ["O", 0.8731, 0.2666, 0.3611], ["O", 0.4502, 0.3383, 0.5582], ["O", 0.3469, 0.16, 0.89], ["O", 0.7343, 0.3962, 0.4241], ["O", 0.4424, 0.1493, 0.3952], ["O", 0.2099, 0.0217, 0.3371], ["O", 0.9881, 0.292, 0.6543], ["Zr", 0.1823, 0.4883, 0.4421], ["O", 0.8001, 0.5961, 0.7318], ["Zr", 0.5093, 0.3034, 0.4693], ["O", 0.1324, 0.3065, 0.3953], ["O", 0.8276, 0.2732, 0.5728], ["O", 0.2482, 0.6934, 0.2865], ["O", 0.8932, 0.7438, 0.4434], ["Ti", 0.3691, 0.5127, 0.7937], ["Zr", 0.284, 0.752, 0.7999], ["O", 0.3335, 0.611, 0.8459], ["Ti", 0.5008, 0.9898, 0.6861], ["O", 0.1675, 0.7438, 0.5606], ["O", 0.1047, 0.6803, 0.8503], ["Zr", 0.9318, 0.1579, 0.4245], ["O", 0.4943, 0.6735, 0.5526], ["O", 0.3232, 0.7254, 0.4809], ["Ti", 0.7457, 0.0993, 0.307], ["O", 0.9865, 0.0932, 0.5153], ["Ti", 0.9782, 0.222, 0.5696], ["O", 0.4576, 0.0794, 0.4982], ["Ti", 0.1945, 0.2205, 0.713], ["Ti", 0.5435, 0.7292, 0.7061], ["Ti", 0.1592, 0.1066, 0.5383], ["O", 0.8711, 0.6011, 0.5412], ["Zr", 0.7532, 0.229, 0.7883], ["Zr", 0.0525, 0.7227, 0.4856], ["Ti", 0.1699, 0.8857, 0.6108], ["O", 0.2723, 0.1723, 0.4741], ["O", 0.6639, 0.317, 0.5249], ["O", 0.3755, 0.2764, 0.3012], ["Zr", 0.2369, 0.1858, 0.383], ["O", 0.8766, 0.1594, 0.2486], ["O", 0.3301, 0.946, 0.815], ["O", 0.6891, 0.3924, 0.6469], ["O", 0.5918, 0.1216, 0.8477], ["O", 0.1805, 0.8212, 0.4139], ["O", 0.6101, 0.9269, 0.2778], ["O", 0.1862, 0.3705, 0.7503], ["O", 0.2495, 0.5565, 0.6159], ["O", 0.6291, 0.6928, 0.373], ["O", 0.262, 0.0836, 0.6072], ["O", 0.7167, 0.8246, 0.4923], ["O", 0.6427, 0.1992, 0.2992], ["O", 0.3616, 0.3267, 0.6693], ["Ti", 0.6442, 0.509, 0.7899], ["Zr", 0.1272, 0.4957, 0.6935], ["Zr", 0.9437, 0.5715, 0.8002], ["O", 0.8153, 0.0349, 0.6032], ["O", 0.8629, 0.1138, 0.7817], ["Zr", 0.4543, 0.7701, 0.3219], ["O", 0.3838, 0.9181, 0.338], ["O", 0.7949, 0.0025, 0.3661], ["O", 0.6025, 0.545, 0.4828], ["O", 0.4955, 0.8826, 0.748], ["Zr", 0.5031, 0.6793, 0.4559], ["Zr", 0.4228, 0.1169, 0.303], ["H", 0.8577, 0.095, 0.216], ["H", 0.473, 0.6135, 0.2271], ["H", 0.1878, 0.5942, 0.2803], ["H", 0.2267, 0.9713, 0.2161], ["H", 0.2906, 0.064, 0.9029], ["H", 0.8643, 0.3798, 0.8924], ["H", 0.5487, 0.0257, 0.8607], ["H", 0.9358, 0.117, 0.8066]]}, "structure_after_r2scan": {"lattice_angstrom": [[11.0, 0.0, 0.0], [-5.5, 9.526, 0.0], [0.0, 0.0, 22.329]], "sites_fractional": [["Mo", 0.1466, 0.6407, 0.0569], ["S", 0.812, 0.307, 0.9887], ["S", 0.8145, 0.3079, 0.1279], ["Mo", 0.3141, 0.9735, 0.0574], ["S", 0.9786, 0.639, 0.9873], ["S", 0.9806, 0.6413, 0.1276], ["Mo", 0.148, 0.1417, 0.0557], ["S", 0.8125, 0.8056, 0.9863], ["S", 0.8128, 0.8071, 0.1268], ["Mo", 0.3125, 0.4736, 0.0572], ["S", 0.9802, 0.1415, 0.9862], ["S", 0.9811, 0.1396, 0.1249], ["Mo", 0.48, 0.8076, 0.0567], ["S", 0.1465, 0.4742, 0.9867], ["S", 0.1464, 0.4743, 0.1273], ["Mo", 0.4798, 0.3072, 0.0576], ["S", 0.146, 0.9718, 0.9875], ["S", 0.1455, 0.9745, 0.1256], ["Mo", 0.6468, 0.6401, 0.0569], ["S", 0.3153, 0.3097, 0.9869], ["S", 0.3123, 0.3068, 0.1271], ["Mo", 0.813, 0.9729, 0.056], ["S", 0.4798, 0.6401, 0.987], ["S", 0.48, 0.6408, 0.1262], ["Mo", 0.6468, 0.1401, 0.0585], ["S", 0.3134, 0.8074, 0.9866], ["S", 0.3137, 0.8067, 0.1269], ["Mo", 0.8129, 0.4742, 0.058], ["S", 0.4821, 0.1408, 0.9887], ["S", 0.4796, 0.1404, 0.1282], ["Mo", 0.9785, 0.8057, 0.0569], ["S", 0.6461, 0.4727, 0.9874], ["S", 0.6461, 0.4742, 0.1277], ["Mo", 0.9805, 0.308, 0.0571], ["S", 0.6461, 0.9747, 0.9869], ["S", 0.6475, 0.9726, 0.1271], ["O", 0.9951, 0.5961, 0.329], ["O", 0.7635, 0.1765, 0.4702], ["O", 0.7778, 0.5765, 0.8469], ["O", 0.2817, 0.9568, 0.2461], ["O", 0.0282, 0.0461, 0.4038], ["Ti", 0.6302, 0.1214, 0.537], ["Ti", 0.854, 0.0579, 0.6943], ["O", 0.8915, 0.3886, 0.8509], ["Zr", 0.4072, 0.9422, 0.4313], ["Ti", 0.8333, 0.3424, 0.6528], ["O", 0.7476, 0.8761, 0.7055], ["O", 0.6816, 0.481, 0.3083], ["Zr", 0.8174, 0.4214, 0.3408], ["O", 0.5253, 0.602, 0.657], ["Zr", 0.3675, 0.7627, 0.5764], ["O", 0.0162, 0.3386, 0.4978], ["O", 0.5314, 0.864, 0.4083], ["Zr", 0.4847, 0.2514, 0.6345], ["O", 0.4572, 0.1247, 0.7123], ["O", 0.726, 0.1492, 0.7013], ["O", 0.5651, 0.9318, 0.5326], ["O", 0.0203, 0.542, 0.4575], ["O", 0.1737, 0.2761, 0.5837], ["O", 0.6371, 0.334, 0.7821], ["Zr", 0.3817, 0.4717, 0.5901], ["O", 0.4502, 0.401, 0.8124], ["Zr", 0.4216, 0.1667, 0.8083], ["O", 0.3229, 0.4851, 0.498], ["O", 0.5477, 0.8537, 0.6375], ["Zr", 0.1467, 0.8133, 0.3219], ["O", 0.4635, 0.6096, 0.2706], ["Zr", 0.8599, 0.8548, 0.3746], ["O", 0.4399, 0.3922, 0.4062], ["Zr", 0.8477, 0.6301, 0.6438], ["O", 0.1258, 0.6588, 0.7405], ["O", 0.3311, 0.8796, 0.6448], ["O", 0.0281, 0.0865, 0.6894], ["O", 0.3596, 0.5976, 0.385], ["Ti", 0.7723, 0.688, 0.5103], ["O", 0.0272, 0.809, 0.6566], ["O", 0.0904, 0.9199, 0.5369], ["O", 0.9126, 0.4047, 0.7408], ["Zr", 0.5226, 0.4969, 0.3296], ["O", 0.5725, 0.646, 0.7768], ["O", 0.9678, 0.5272, 0.6415], ["Ti", 0.6867, 0.8607, 0.5765], ["O", 0.9648, 0.825, 0.3142], ["O", 0.7659, 0.743, 0.5928], ["O", 0.2436, 0.1433, 0.7664], ["O", 0.5636, 0.1207, 0.613], ["O", 0.3464, 0.6329, 0.7322], ["Ti", 0.8433, 0.3741, 0.4881], ["O", 0.8781, 0.2741, 0.362], ["O", 0.4575, 0.3457, 0.5592], ["O", 0.3376, 0.1586, 0.888], ["O", 0.7448, 0.4057, 0.4247], ["O", 0.4612, 0.1591, 0.3962], ["O", 0.2219, 0.0297, 0.3423], ["O", 0.9952, 0.3023, 0.6545], ["Zr", 0.1915, 0.4997, 0.4447], ["O", 0.8072, 0.6038, 0.7332], ["Zr", 0.5163, 0.3103, 0.4699], ["O", 0.1383, 0.3158, 0.397], ["O", 0.8324, 0.2782, 0.574], ["O", 0.2557, 0.7018, 0.2879], ["O", 0.8992, 0.7537, 0.4441], ["Ti", 0.3742, 0.5205, 0.7946], ["Zr", 0.2884, 0.7593, 0.8016], ["O", 0.3378, 0.6178, 0.8472], ["Ti", 0.507, 0.9963, 0.6864], ["O", 0.1798, 0.7586, 0.5591], ["O", 0.1085, 0.689, 0.8509], ["Zr", 0.9375, 0.1672, 0.4246], ["O", 0.5018, 0.6807, 0.5539], ["O", 0.3313, 0.7259, 0.4817], ["Ti", 0.7527, 0.1056, 0.3061], ["O", 0.9934, 0.1021, 0.515], ["Ti", 0.9838, 0.2286, 0.5702], ["O", 0.4646, 0.0889, 0.4999], ["Ti", 0.2019, 0.2289, 0.7134], ["Ti", 0.5505, 0.7374, 0.7079], ["Ti", 0.1662, 0.1152, 0.5386], ["O", 0.8787, 0.6114, 0.5426], ["Zr", 0.7591, 0.235, 0.7885], ["Zr", 0.0581, 0.7324, 0.4863], ["Ti", 0.1777, 0.8951, 0.6113], ["O", 0.2794, 0.1787, 0.4739], ["O", 0.6722, 0.3256, 0.5257], ["O", 0.3815, 0.2829, 0.3027], ["Zr", 0.2416, 0.1959, 0.3837], ["O", 0.8894, 0.1704, 0.2502], ["O", 0.3389, 0.9541, 0.8153], ["O", 0.6962, 0.4012, 0.6476], ["O", 0.5981, 0.1299, 0.8484], ["O", 0.1915, 0.8273, 0.416], ["O", 0.6177, 0.9327, 0.2785], ["O", 0.1936, 0.3787, 0.7508], ["O", 0.2564, 0.5649, 0.6171], ["O", 0.636, 0.7, 0.3736], ["O", 0.2691, 0.0919, 0.6079], ["O", 0.7231, 0.8333, 0.4938], ["O", 0.6515, 0.2063, 0.2985], ["O", 0.3693, 0.3358, 0.6699], ["Ti", 0.6494, 0.5169, 0.7909], ["Zr", 0.1344, 0.5046, 0.6943], ["Zr", 0.9471, 0.5779, 0.8015], ["O", 0.8224, 0.0418, 0.6043], ["O", 0.8695, 0.1218, 0.7825], ["Zr", 0.4617, 0.7772, 0.3233], ["O", 0.3924, 0.9267, 0.3391], ["O", 0.8005, 0.0111, 0.3666], ["O", 0.6105, 0.5526, 0.4843], ["O", 0.5028, 0.8892, 0.7482], ["Zr", 0.5093, 0.6837, 0.4569], ["Zr", 0.4323, 0.1262, 0.3048], ["H", 0.896, 0.1154, 0.2181], ["H", 0.4719, 0.6168, 0.2273], ["H", 0.1939, 0.6028, 0.2813], ["H", 0.2295, 0.9829, 0.2192], ["H", 0.2669, 0.063, 0.897], ["H", 0.8648, 0.3821, 0.8926], ["H", 0.551, 0.0334, 0.8611], ["H", 0.9351, 0.1146, 0.8086]]}, "definitions": "The barrier for holes is the channel's valence edge less the insulator's, and that for electrons is the insulator's conduction edge less the channel's. By our own rule, the glass's valence edge passes over one filled level for every 20 anions, which in oxides usually puts it 0.2 to 0.7 eV under the highest, and with nitrogen can put it further. Its conduction edge passes over up to as many empty levels that are spread over fewer than ten atoms.", "run_times": ["r²SCAN and HSE06 on the channel in our DFT code, 2 runs (3 to 12 atoms): 8 to 30 s each on 16 vCPUs (AMD EPYC, Intel Xeon).", "melt, quench and vibrations of the glass with PET-MAD, 6 runs (105 atoms): 2,204 to 2,506 s each on 4 vCPUs (AMD EPYC).", "r²SCAN relaxation of the glass in our DFT code, 6 runs (105 atoms): 229 to 558 s each on 16 vCPUs (AMD EPYC).", "levels of the glass in our DFT code, once with HSE06 and twice with dielectric-dependent PBE0, 6 runs (105 atoms): 241 to 384 s each on 16 vCPUs (AMD EPYC).", "melt and quench of the film with PET-MAD, 16 runs (123 atoms): 2,010 to 2,421 s each on 4 vCPUs (AMD EPYC).", "relaxation of the sheet on the film with PET-MAD and D3, 16 runs (159 atoms): 351 to 677 s each on 4 vCPUs (AMD EPYC, Intel Xeon).", "r²SCAN+rVV10 relaxation of the stack in our DFT code, 16 runs (159 atoms): 66 to 162 s each on 16 vCPUs (AMD EPYC, Intel Xeon)."]}